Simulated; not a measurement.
{"material": "La₀.₅Bi₀.₅Sc₀.₂₅In₀.₇₅O₃/BiSc₀.₂₅In₀.₇₅O₃ on La₀.₅Bi₀.₅Sc₀.₂₅In₀.₇₅O₃(001)", "family": "junctions of perovskite oxides", "design": {"substrate": "La0.5Bi0.5Sc0.25In0.75O3", "face": "001", "first": "La0.5Bi0.5Sc0.25In0.75O3", "second": "BiSc0.25In0.75O3"}, "junction": "La₀.₅Bi₀.₅Sc₀.₂₅In₀.₇₅O₃/BiSc₀.₂₅In₀.₇₅O₃ on La₀.₅Bi₀.₅Sc₀.₂₅In₀.₇₅O₃(001)", "structure": "perovskite", "substrate": "La₀.₅Bi₀.₅Sc₀.₂₅In₀.₇₅O₃", "face": "(001)", "method": {"program": "dft", "version": "0.2.0 for most permittivities and relaxations of superlattices", "settings": "PAW at 520 eV. Each layer is relaxed in r²SCAN as a strained bulk crystal. Its band edges are those of a dielectric-dependent hybrid, which is PBE0 with its share of exact exchange set once to the inverse of the layer's electronic permittivity in r²SCAN. r²SCAN adds the shifts from a finer k-mesh and from spin–orbit coupling. The potentials at the atoms of an r²SCAN superlattice line up the two layers, whose middles are held while the interfaces relax, and the barriers are the mean of its two interfaces'."}, "check_against_measurements": {"summary": "The barrier for holes was compared with five measured junctions (Schafranek et al., 2011; Treske et al., 2015; Baniecki et al., 2017; Kim et al., 2019; Hoffmann et al., 2026), which are too few for a verdict. Two of the five are photoemission values that their authors think 0.3 and 0.4 eV too small, and two more junctions were left out since laboratories disagree. Its mean error was 0.58 eV in a value, more than the measured values' mean size of 0.34 eV, and 0.43 eV in a change between two junctions, which beats predicting no change (0.73 eV) only through one of the five. Two barriers calculated as 1.1 eV were measured as 0.16 and 0.30 eV, and one calculated as −0.54 eV as 0.15 eV. HSE06, which hadn't been chosen beforehand, did better on the same five, with 0.37 eV in a value and 0.16 eV in a change. The barrier for electrons did worse than predicting no change, with a mean error of 1.2 eV on six junctions, whose values were derived from valence offsets and gaps, or from tunnelling fits that their authors call underestimates (Kim et al., 2017 and 2019; Cho et al., 2021). Alloys and the gaps are unchecked.", "properties": {"barrier for holes": {"bar": "missed, with too few cases, an error in a change of 0.43 eV, against a bar of 0.35 and 0.73 for predicting no change, and an error in a value of 0.58 eV, against a bar of 0.17", "least_change_taken_as_resolved": "0.75 eV"}}, "failed": {"barrier for electrons": "an error in a change of 0.83 eV, against a bar of 0.13 and 0.27 for predicting no change"}}, "warnings": "An alloy is one small ordered cell, the interfaces are undoped, and the atoms don't vibrate. Whether a layer could be grown, or would relax its strain, separate or take another structure, is untested. Each bulk layer keeps a centre of inversion, so a ferroelectric is calculated unpolarised. The superlattice's free planes can polarise. In five junctions with a titanate, barring their moves in the plane changed the r²SCAN line-up by up to 0.05 eV. Relaxed in the DFT code's r²SCAN, eleven alloys' lattice constants lay from 0.1% below to 0.8% above the interpolated ones, so an alloy's strains can be out by that much. Two B cations in equal amounts are in rock-salt order, whose gap may be far from a random alloy's. The layers share an AO plane at one interface and a BO₂ plane at the other, and the barriers are the mean of the two. Those planes leave no charge even where the cations' valences differ, so any electron gas is left out.", "definitions": "The barrier for electrons is the second layer's conduction edge less the first's, and that for holes is the first's valence edge less the second's. Of the four methods, the last is the result, and the only one that the check against measurements speaks of. The substrate only sets the lattice in the plane. Strain is positive under tension, against a lattice that in an alloy is interpolated linearly between calculated ones.", "barriers_from_the_first_layer_into_the_second_eV": {"r²SCAN": {"electrons": -0.381, "holes": 0.064}, "HSE06": {"electrons": -0.432, "holes": 0.033}, "dielectric-dependent hybrid": {"electrons": -0.497, "holes": -0.05}, "that hybrid with spin–orbit coupling": {"electrons": -0.344, "holes": -0.028}}, "calculated_alignment": "between straddling and staggered, as one barrier is under 0.1 eV", "layers": [{"material": "La₀.₅Bi₀.₅Sc₀.₂₅In₀.₇₅O₃", "is_an_ordered_model_of_an_alloy": true, "strains_along_the_cell_vectors_in_the_plane_percent": [0.0, 0.0], "principal_strains_in_the_plane_percent": [0.0, 0.0], "strain_along_the_growth_percent": 0.27, "mean_bonds_A": {"In–O": 2.174, "Sc–O": 2.122}, "mean_B_O_B_angles_degrees": {"in the plane": 143.2, "across the plane": 142.4}, "electronic_permittivity_r2scan": 5.15, "share_of_exact_exchange": 0.194, "orbitals_of_the_edges_r2scan": {"valence": {"O 2p": 0.834, "La 5d": 0.01, "Bi 6s": 0.134, "Bi 6p": 0.006}, "conduction": {"O 2s": 0.072, "O 2p": 0.14, "In 5p": 0.039, "Sc 3d": 0.098, "La 5d": 0.052, "La 4f": 0.01, "Bi 6s": 0.006, "Bi 6p": 0.577}}, "gap_eV": {"r²SCAN": 3.588, "HSE06": 4.319, "dielectric-dependent hybrid": 4.615, "that hybrid with spin–orbit coupling": 3.959}, "structure_before_relaxing_A": {"symbols": ["O", "O", "O", "O", "O", "O", "O", "O", "O", "O", "O", "O", "In", "In", "In", "Sc", "La", "Bi", "La", "Bi"], "cell": [[5.79, 0.0, 0.0], [0.0, 5.79, 0.0], [0.0, 0.0, 8.189]], "positions": [[1.30275, 1.59225, -0.204707], [4.19775, 1.30275, 0.204707], [1.59225, 4.48725, -0.204707], [4.48725, 4.19775, 0.204707], [0.289525, 0.0, 2.04725], [2.605475, 2.895, 2.04725], [1.30275, 1.59225, 4.299207], [4.19775, 1.30275, 3.889793], [1.59225, 4.48725, 4.299207], [4.48725, 4.19775, 3.889793], [-0.289525, 0.0, 6.14175], [3.184525, 2.895, 6.14175], [0.0, 0.0, 0.0], [2.895, 2.895, 0.0], [0.0, 0.0, 4.0945], [2.895, 2.895, 4.0945], [2.895, 0.0, 2.04725], [0.0, 2.895, 2.04725], [2.895, 0.0, 6.14175], [0.0, 2.895, 6.14175]]}, "structure_after_relaxing_A": {"symbols": ["O", "O", "O", "O", "O", "O", "O", "O", "O", "O", "O", "O", "In", "In", "In", "Sc", "La", "Bi", "La", "Bi"], "cell": [[5.79, 0.0, 0.0], [0.0, 5.79, 0.0], [-0.02605, 0.005594, 8.211344]], "positions": [[1.078563, 1.790715, 7.644735], [3.951857, 1.086484, 0.391295], [1.812093, 4.70911, 7.820049], [4.685387, 4.004879, 0.566609], [0.610224, 0.240483, 2.05819], [2.182142, 3.103547, 2.087191], [1.140411, 1.790286, 4.628097], [3.941883, 1.136788, 3.71601], [1.822068, 4.658806, 4.495333], [4.623539, 4.005309, 3.583246], [5.153727, -0.234889, 6.153154], [3.581808, 2.692047, 6.124152], [-0.0, 0.0, -0.0], [2.895, 2.895, -0.0], [-0.013025, 0.002797, 4.105672], [2.881975, 2.897797, 4.105672], [2.932896, -0.254613, 2.061335], [-0.069026, 2.700063, 2.083884], [2.831055, 0.260207, 6.150009], [0.042976, 3.095531, 6.127459]]}}, {"material": "BiSc₀.₂₅In₀.₇₅O₃", "is_an_ordered_model_of_an_alloy": true, "strains_along_the_cell_vectors_in_the_plane_percent": [0.38, 0.38], "principal_strains_in_the_plane_percent": [0.38, 0.38], "strain_along_the_growth_percent": -0.55, "mean_bonds_A": {"In–O": 2.182, "Sc–O": 2.132}, "mean_B_O_B_angles_degrees": {"in the plane": 141.2, "across the plane": 138.6}, "electronic_permittivity_r2scan": 5.83, "share_of_exact_exchange": 0.172, "orbitals_of_the_edges_r2scan": {"valence": {"O 2s": 0.006, "O 2p": 0.798, "In 5s": 0.006, "In 5p": 0.006, "Bi 6s": 0.165, "Bi 6p": 0.016}, "conduction": {"O 2s": 0.13, "O 2p": 0.146, "In 5s": 0.076, "In 5p": 0.064, "Sc 3d": 0.009, "Bi 6s": 0.023, "Bi 6p": 0.552}}, "gap_eV": {"r²SCAN": 3.271, "HSE06": 3.921, "dielectric-dependent hybrid": 4.069, "that hybrid with spin–orbit coupling": 3.587}, "structure_before_relaxing_A": {"symbols": ["O", "O", "O", "O", "O", "O", "O", "O", "O", "O", "O", "O", "In", "In", "In", "Sc", "Bi", "Bi", "Bi", "Bi"], "cell": [[5.79, 0.0, 0.0], [0.0, 5.79, 0.0], [0.0, 0.0, 8.13839]], "positions": [[1.30275, 1.59225, -0.203464], [4.19775, 1.30275, 0.203464], [1.59225, 4.48725, -0.203464], [4.48725, 4.19775, 0.203464], [0.289493, 0.0, 2.034597], [2.605507, 2.895, 2.034597], [1.30275, 1.59225, 4.272659], [4.19775, 1.30275, 3.86573], [1.59225, 4.48725, 4.272659], [4.48725, 4.19775, 3.86573], [-0.289493, 0.0, 6.103792], [3.184493, 2.895, 6.103792], [0.0, 0.0, 0.0], [2.895, 2.895, 0.0], [0.0, 0.0, 4.069195], [2.895, 2.895, 4.069195], [2.895, 0.0, 2.034597], [0.0, 2.895, 2.034597], [2.895, 0.0, 6.103792], [0.0, 2.895, 6.103792]]}, "structure_after_relaxing_A": {"symbols": ["O", "O", "O", "O", "O", "O", "O", "O", "O", "O", "O", "O", "In", "In", "In", "Sc", "Bi", "Bi", "Bi", "Bi"], "cell": [[5.79, 0.0, 0.0], [0.0, 5.79, 0.0], [-0.022762, -0.00545, 8.112264]], "positions": [[0.999812, 1.820817, 7.641199], [3.940044, 1.086695, 0.502047], [1.827194, 4.697855, 7.610217], [4.767426, 3.963733, 0.471065], [0.745108, 0.220356, 2.035242], [2.168074, 3.105435, 2.059432], [1.073695, 1.818082, 4.530095], [3.902007, 1.103116, 3.608785], [1.865231, 4.681434, 4.503479], [4.693543, 3.966468, 3.582169], [5.02213, -0.225806, 6.077021], [3.599164, 2.679115, 6.052832], [-0.0, -0.0, 0.0], [2.895, 2.895, 0.0], [-0.011381, -0.002725, 4.056132], [2.883619, 2.892275, 4.056132], [2.942027, -0.21732, 2.057738], [-0.039207, 2.68272, 2.032473], [2.825211, 0.21187, 6.054525], [0.016445, 3.10183, 6.07979]]}}], "superlattice": {"thicknesses_A": {"BiSc₀.₂₅In₀.₇₅O₃": 22.3, "La₀.₅Bi₀.₅Sc₀.₂₅In₀.₇₅O₃": 26.7}, "atoms_held": [1, 3, 6, 8, 11, 14, 17, 20, 23, 26, 29, 31, 34, 36, 39, 42, 45, 48, 51, 53, 56, 59, 63, 66, 70, 73, 76, 79, 82, 85, 89, 92, 95, 98, 102, 105, 108, 111, 115, 118], "structure_before_relaxing_A": {"symbols": ["O", "O", "O", "O", "O", "O", "O", "O", "O", "O", "O", "O", "O", "O", "O", "O", "O", "O", "O", "O", "O", "O", "O", "O", "O", "O", "O", "O", "O", "O", "O", "O", "O", "In", "In", "In", "In", "In", "In", "In", "In", "Sc", "Sc", "Sc", "Bi", "Bi", "Bi", "Bi", "Bi", "Bi", "Bi", "Bi", "Bi", "Bi", "Bi", "O", "O", "O", "O", "O", "O", "O", "O", "O", "O", "O", "O", "O", "O", "O", "O", "O", "O", "O", "O", "O", "O", "O", "O", "O", "O", "O", "O", "O", "O", "O", "O", "O", "O", "O", "O", "O", "O", "O", "In", "In", "In", "In", "In", "In", "In", "In", "In", "In", "Sc", "Sc", "Sc", "La", "La", "La", "Bi", "Bi", "Bi", "La", "La", "La", "La", "Bi", "Bi", "Bi"], "cell": [[5.79, 0.0, 0.0], [0.0, 5.79, 0.0], [-0.147258, 0.003193, 48.995594]], "positions": [[0.875316, 1.82946, 48.524529], [0.999812, 1.820817, 7.641199], [0.97705, 1.815367, 15.753463], [3.917282, 1.081245, 8.614311], [3.89452, 1.075795, 16.726575], [1.702698, 4.706498, 48.493547], [1.827194, 4.697855, 7.610217], [1.804432, 4.692405, 15.722481], [4.744664, 3.958283, 8.583329], [4.721902, 3.952833, 16.695593], [0.745108, 0.220356, 2.035242], [0.722346, 0.214906, 10.147506], [0.699584, 0.209456, 18.25977], [2.168074, 3.105435, 2.059432], [2.145312, 3.099985, 10.171696], [2.12255, 3.094535, 18.28396], [1.073695, 1.818082, 4.530095], [1.050933, 1.812632, 12.642359], [1.028171, 1.807182, 20.754623], [3.902007, 1.103116, 3.608785], [3.879245, 1.097666, 11.721049], [3.856483, 1.092216, 19.833313], [1.865231, 4.681434, 4.503479], [1.842469, 4.675984, 12.615743], [1.819707, 4.670534, 20.728007], [4.693543, 3.966468, 3.582169], [4.670781, 3.961018, 11.694433], [4.648019, 3.955568, 19.806697], [5.02213, 5.564194, 6.077021], [4.999368, 5.558744, 14.189285], [3.599164, 2.679115, 6.052832], [3.576402, 2.673665, 14.165096], [3.55364, 2.668215, 22.27736], [0.0, 0.0, 0.0], [-0.022762, 5.78455, 8.112264], [-0.045524, 5.7791, 16.224528], [2.872238, 2.88955, 8.112264], [2.849476, 2.8841, 16.224528], [-0.011381, 5.787275, 4.056132], [-0.034143, 5.781825, 12.168396], [-0.056905, 5.776375, 20.28066], [2.883619, 2.892275, 4.056132], [2.860857, 2.886825, 12.168396], [2.838095, 2.881375, 20.28066], [2.942027, 5.57268, 2.057738], [2.919265, 5.56723, 10.170002], [2.896503, 5.56178, 18.282266], [5.750793, 2.68272, 2.032473], [5.728031, 2.67727, 10.144737], [5.705269, 2.67182, 18.257001], [2.825211, 0.21187, 6.054525], [2.802449, 0.20642, 14.166789], [0.016445, 3.10183, 6.07979], [-0.006317, 3.09638, 14.192054], [-0.029079, 3.09093, 22.304318], [1.035505, 1.771532, 23.794953], [1.009455, 1.777126, 32.006297], [0.983405, 1.78272, 40.217641], [3.882749, 1.072895, 24.752857], [3.856699, 1.078489, 32.964201], [3.830649, 1.084083, 41.175545], [3.951857, 1.086484, 0.391295], [1.769035, 4.689927, 23.970267], [1.742985, 4.695521, 32.181611], [1.716935, 4.701115, 40.392955], [4.616279, 3.99129, 24.928171], [4.590229, 3.996884, 33.139515], [4.564179, 4.002478, 41.350859], [4.685387, 4.004879, 0.566609], [0.541116, 0.226894, 26.419752], [0.515066, 0.232488, 34.631096], [0.489016, 0.238082, 42.84244], [2.113034, 3.089958, 26.448753], [2.086984, 3.095552, 34.660097], [2.060934, 3.101146, 42.871441], [1.071303, 1.776697, 28.989659], [1.045253, 1.782291, 37.201003], [1.019203, 1.787885, 45.412347], [3.872775, 1.123199, 28.077572], [3.846725, 1.128793, 36.288916], [3.820675, 1.134387, 44.50026], [1.75296, 4.645217, 28.856895], [1.72691, 4.650811, 37.068239], [1.70086, 4.656405, 45.279583], [4.554431, 3.99172, 27.944808], [4.528381, 3.997314, 36.156152], [4.502331, 4.002908, 44.367496], [5.110669, 5.535928, 22.303372], [5.084619, 5.541522, 30.514716], [5.058569, 5.547116, 38.72606], [5.032519, 5.55271, 46.937404], [3.5127, 2.678458, 30.485714], [3.48665, 2.684052, 38.697058], [3.4606, 2.689646, 46.908402], [-0.069108, 5.776411, 24.361562], [-0.095158, 5.782005, 32.572906], [-0.121208, 5.787599, 40.78425], [2.825892, 2.881411, 24.361562], [2.799842, 2.887005, 32.572906], [2.773792, 2.892599, 40.78425], [2.895, 2.895, 0.0], [-0.082133, 5.779208, 28.467234], [-0.108183, 5.784802, 36.678578], [-0.134233, 5.790396, 44.889922], [2.812867, 2.884208, 28.467234], [2.786817, 2.889802, 36.678578], [2.760767, 2.895396, 44.889922], [2.863788, 5.521798, 26.422897], [2.837738, 5.527392, 34.634241], [2.811688, 5.532986, 42.845585], [5.651866, 2.686474, 26.445446], [5.625816, 2.692068, 34.65679], [5.599766, 2.697662, 42.868134], [2.787997, 0.241024, 22.300227], [2.761947, 0.246618, 30.511571], [2.735897, 0.252212, 38.722915], [2.709847, 0.257806, 46.934259], [-0.026132, 3.081942, 30.489021], [-0.052182, 3.087536, 38.700365], [-0.078232, 3.09313, 46.911709]]}, "structure_after_relaxing_A": {"symbols": ["O", "O", "O", "O", "O", "O", "O", "O", "O", "O", "O", "O", "O", "O", "O", "O", "O", "O", "O", "O", "O", "O", "O", "O", "O", "O", "O", "O", "O", "O", "O", "O", "O", "In", "In", "In", "In", "In", "In", "In", "In", "Sc", "Sc", "Sc", "Bi", "Bi", "Bi", "Bi", "Bi", "Bi", "Bi", "Bi", "Bi", "Bi", "Bi", "O", "O", "O", "O", "O", "O", "O", "O", "O", "O", "O", "O", "O", "O", "O", "O", "O", "O", "O", "O", "O", "O", "O", "O", "O", "O", "O", "O", "O", "O", "O", "O", "O", "O", "O", "O", "O", "O", "O", "In", "In", "In", "In", "In", "In", "In", "In", "In", "In", "Sc", "Sc", "Sc", "La", "La", "La", "Bi", "Bi", "Bi", "La", "La", "La", "La", "Bi", "Bi", "Bi"], "cell": [[5.79, 0.0, 0.0], [0.0, 5.79, 0.0], [-0.147258, 0.003193, 48.995594]], "positions": [[0.947048, 1.774047, 48.446208], [0.999812, 1.820817, 7.641199], [0.977191, 1.813748, 15.750914], [3.917282, 1.081245, 8.614311], [3.904966, 1.079274, 16.738697], [1.641341, 4.651433, 48.517541], [1.827194, 4.697855, 7.610217], [1.804796, 4.689781, 15.714162], [4.744664, 3.958283, 8.583329], [4.735015, 3.944567, 16.685483], [0.740885, 0.225654, 2.029632], [0.722346, 0.214906, 10.147506], [0.701959, 0.220014, 18.254589], [2.167968, 3.098524, 2.074511], [2.145312, 3.099985, 10.171696], [2.124993, 3.074937, 18.262307], [1.073512, 1.819979, 4.526169], [1.050933, 1.812632, 12.642359], [1.089152, 1.765431, 20.792154], [3.914925, 1.109487, 3.581824], [3.879245, 1.097666, 11.721049], [3.84751, 1.067699, 19.860862], [1.867997, 4.680961, 4.507223], [1.842469, 4.675984, 12.615743], [1.768938, 4.61871, 20.702684], [4.716096, 3.952364, 3.598553], [4.670781, 3.961018, 11.694433], [4.64806, 3.937816, 19.811719], [5.020478, 5.563965, 6.075415], [4.999368, 5.558744, 14.189285], [3.599011, 2.67996, 6.054016], [3.576402, 2.673665, 14.165096], [3.537546, 2.663848, 22.270268], [-0.000228, -0.014855, -0.013452], [-0.022762, 5.78455, 8.112264], [-0.041905, 5.77653, 16.221682], [2.872238, 2.88955, 8.112264], [2.85313, 2.884528, 16.21963], [-0.00952, 5.789216, 4.053145], [-0.034143, 5.781825, 12.168396], [-0.04814, 5.759664, 20.280459], [2.887145, 2.887135, 4.05897], [2.860857, 2.886825, 12.168396], [2.830396, 2.907767, 20.260672], [2.931875, 5.572136, 2.031816], [2.919265, 5.56723, 10.170002], [2.895617, 5.572875, 18.295969], [5.754353, 2.689121, 2.054923], [5.728031, 2.67727, 10.144737], [5.707736, 2.664624, 18.239138], [2.821854, 0.206681, 6.058087], [2.802449, 0.20642, 14.166789], [0.014906, 3.104822, 6.077944], [-0.006317, 3.09638, 14.192054], [-0.007439, 3.080222, 22.274521], [1.046209, 1.770737, 23.800121], [1.009455, 1.777126, 32.006297], [0.984306, 1.783285, 40.215342], [3.886696, 1.082519, 24.762933], [3.856699, 1.078489, 32.964201], [3.829317, 1.083437, 41.172967], [3.900032, 1.042173, 0.429222], [1.777382, 4.70219, 23.99715], [1.742985, 4.695521, 32.181611], [1.717372, 4.702115, 40.394018], [4.616055, 3.997295, 24.931898], [4.590229, 3.996884, 33.139515], [4.566763, 4.001832, 41.349458], [4.749647, 3.954755, 0.494396], [0.540591, 0.234695, 26.428301], [0.515066, 0.232488, 34.631096], [0.487708, 0.244841, 42.841175], [2.11345, 3.092984, 26.455817], [2.086984, 3.095552, 34.660097], [2.06233, 3.100517, 42.871546], [1.071533, 1.779591, 28.993673], [1.045253, 1.782291, 37.201003], [1.035197, 1.78101, 45.425133], [3.873643, 1.127219, 28.083544], [3.846725, 1.128793, 36.288916], [3.8223, 1.139491, 44.497883], [1.753394, 4.649357, 28.859434], [1.72691, 4.650811, 37.068239], [1.696173, 4.657076, 45.265246], [4.553495, 3.99578, 27.948014], [4.528381, 3.997314, 36.156152], [4.495467, 4.012957, 44.365367], [5.104606, 5.551546, 22.314878], [5.083282, 5.541836, 30.517674], [5.058569, 5.547116, 38.72606], [5.016474, 5.562919, 46.93558], [3.513175, 2.679464, 30.488694], [3.48665, 2.684052, 38.697058], [3.461012, 2.675154, 46.925345], [-0.067536, 5.781466, 24.372236], [-0.095158, 5.782005, 32.572906], [-0.121525, 5.790051, 40.783874], [2.825539, 2.888285, 24.369962], [2.799842, 2.887005, 32.572906], [2.773999, 2.892636, 40.784504], [2.895568, 2.903874, 0.006523], [-0.082833, 5.782273, 28.473], [-0.108183, 5.784802, 36.678578], [-0.137254, 5.798132, 44.888781], [2.812908, 2.887, 28.471898], [2.786817, 2.889802, 36.678578], [2.763393, 2.897345, 44.89337], [2.863291, 5.526053, 26.430209], [2.837738, 5.527392, 34.634241], [2.809189, 5.534634, 42.844162], [5.65296, 2.690076, 26.45081], [5.625816, 2.692068, 34.65679], [5.599784, 2.705253, 42.871644], [2.780622, 0.256378, 22.33056], [2.761439, 0.248507, 30.514898], [2.735897, 0.252212, 38.722915], [2.695407, 0.259683, 46.912783], [-0.026703, 3.083396, 30.492331], [-0.052182, 3.087536, 38.700365], [-0.06791, 3.105634, 46.936077]]}}, "run_times": ["r²SCAN relaxation of a strained layer in the DFT code, 4 runs (20 atoms): 102 to 131 s each on 16 vCPUs (AMD EPYC, Intel Xeon).", "r²SCAN bands and permittivity of a strained layer in the DFT code, 2 runs (20 atoms): 185 to 293 s each on 16 vCPUs (Intel Xeon).", "r²SCAN, HSE06, dielectric-dependent hybrid and spin–orbit levels of a strained layer in the DFT code, 2 runs (20 atoms): 198 to 200 s each on 16 vCPUs (AMD EPYC, Intel Xeon).", "r²SCAN relaxation of the superlattice (120 atoms): 306 s on 16 vCPUs (Intel Xeon)."]}